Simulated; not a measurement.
{"formula": "Rb4FeSe4", "space_group": "P4_2/nmc", "property": "electric field gradients and quadrupole couplings", "method": {"name": "r²SCAN+rVV10", "program": "dft", "known_error": "In our tests on 74 crystals, none a known magnet or with a U, 83 quadrupole couplings lay typically 10% from the measured ones, but small ones can be far off, and in four salts with nearly degenerate d orbitals Fe's Mössbauer splittings were mostly 1.6 to 3 times too large."}, "notes": ["The gradients are for atoms at rest. Vzz is the tensor's principal value of largest size. A coupling is the size of eQVzz/h, for the isotope's tabulated quadrupole moment Q (Stone, IAEA, INDC(NDS)-0833, 2021).", "The gradients are those of the magnetic state, whose order, uneven filling of the orbitals or slight distortion can give a site a gradient or an asymmetry that the structure's symmetry forbids. Where it makes a site's atoms differ, the largest is given. An NQR line leaves out the hyperfine field of that order, which would split it.", "The remaining notes are on the crystal's structure and ground state.", "r²SCAN+rVV10 can give a metal moments that are too large, or that the real one lacks, and can choose the wrong order."], "caution": "Some of these results are doubtful; see the notes after them.", "structure": {"origin_choice": 2, "cell": {"a": 9.517, "c": 6.963}, "sites": [["Rb", "8g", 0.25, 0.0235, 0.591], ["Fe", "2a", 0.75, 0.25, 0.75], ["Se", "8g", 0.25, 0.5377, 0.0816]], "relaxed_in": "r²SCAN+rVV10", "starting_structure": "a calculated one from the Alexandria database"}, "values": {"sites": {"Rb": {"Vzz_1e21_V_per_m2": 2.99, "asymmetry": 0.25, "Vzz_axis": "at 40° to its shortest bond (to Se)", "isotope": "87Rb", "quadrupole_coupling_size_MHz": 9.64, "highest_NQR_line_MHz": 4.87}, "Fe": {"Vzz_1e21_V_per_m2": 1.38, "asymmetry": 0.0}, "Se": {"Vzz_1e21_V_per_m2": 19.0, "asymmetry": 0.44}}}, "ground_state": {"method": "r²SCAN+rVV10", "program": "dft", "energy_above_hull_meV_per_atom": 70, "magnetic_order": "ferromagnetic"}, "notes_on_the_results": {"notes": ["At Fe and Se, a coarser mesh of k-points may change the gradient by up to a quarter, or by 0.04 × 10²¹ V/m² where it is small.", "The remaining notes are on the crystal's structure and ground state.", "The Fe ions lie on a symmetry axis and, by a rough count from the net moment, may have their d level partly filled. Uniform strains that split it led to no clearly lower state, but no run started from a Jahn–Teller distortion that alternates from ion to ion. So r²SCAN+rVV10 could have missed a gap that needs such a distortion, or an order of the orbitals or charges."]}, "run_times": {"this_property": ["r²SCAN+rVV10 single point with electric field gradients, 2 runs (18 atoms, spin-polarised): 1.8 min (144 k-points) and 1.9 min (300 k-points) on 16 vCPUs (Intel Xeon)."]}}